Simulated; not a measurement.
{"formula": "Ba2As", "space_group": "I4/mmm", "property": "thermal expansion", "method": {"name": "the quasi-harmonic approximation to first order (Grüneisen's relation), by finite displacements in r²SCAN+rVV10", "program": "The DFT code for the forces and stresses, with our own scripts for the phonons and their sums", "known_error": "In our test of r²SCAN on 24 metals, mostly elements, which left out unsettled results, the mean coefficient near 300 K was typically 10% from the measured one, and nine in ten were within 27%."}, "notes": ["Wavevectors q are in the reciprocal axes of the conventional cell."], "caution": "Some of these results are doubtful; see the notes after them.", "structure": {"cell": {"a": 4.972, "c": 17.961}, "sites": [["Ba", "4c", 0, 0.5, 0], ["Ba", "4e", 0, 0, 0.1839], ["As", "4e", 0, 0, 0.3673]], "relaxed_in": "r²SCAN+rVV10", "starting_structure": "a calculated one from the Materials Project"}, "values": {"mean_linear_expansion_at_300_K_1e-6_per_K": null}, "ground_state": {"method": "r²SCAN+rVV10", "program": "dft", "energy_above_hull_meV_per_atom": 65, "magnetic_order": "ferromagnetic", "kind_of_order_is_decided_in_this_method": false}, "notes_on_the_results": {"notes": ["The expansion isn't settled, since the force constants change too little with strain to be told from their noise. Also, under small strains and shifts of the atoms the energy didn't follow the forces, as happens when the electrons change their state. Also, at the wavevectors that were sampled some modes change so steeply with strain that by 300 K the terms which this first-order theory leaves out are large. The mode most at fault lies at 27 cm⁻¹, with 100% of its kinetic energy on Ba, and has a Grüneisen parameter of 31.0. Taken at face value it gives a mean linear coefficient of 23.4 × 10⁻⁶/K. The numbers that follow may be far off, and aren't counted as results. The phonons are frozen waves at 3 special wavevectors, in supercells of up to 12 atoms, with the crystal pulled and pushed by up to 0.8%. The wavevectors were chosen by the learned potential PET-OMAD, which gives 44.8 × 10⁻⁶/K for the mean coefficient at 300 K, on a structure that the potential relaxed and DFT didn't.", "At 300 K the mean linear coefficient is 23.4 × 10⁻⁶/K: 20.9 across c and 28.5 along c. The mean coefficient is 21.4 at 100 K, 23.1 at 200 K, 23.6 at 400 K and 23.7 at 500 K. By 700 K its length along an axis has changed by over 1.7%, beyond which this first-order theory isn't trusted. At face value, and if the crystal stays solid, it gives 23.8 at 700 K, 23.9 at 1000 K, 24.0 at 1300 K and an average of 23.7 from 300 to 1000 K, which isn't counted as a result. The modes and the stiffness are kept as at 0 K, so above 300 K a real crystal's coefficient usually rises further than these do.", "At 300 K the coefficient is the mean Grüneisen parameter, 1.72, times the heat capacity, 1.12 J/(K cm³), over three times the bulk modulus, 27.4 GPa by Reuss's bound, all at the volume that zero-point motion gives at 0 K. The first two multiply to the thermal pressure coefficient, by which the pressure rises at fixed volume: 1.92 MPa/K. The full quasi-harmonic approximation, which lets the crystal soften as it swells, runs away by 300 K. Here the full approximation takes each frequency as a straight line in the strain. In our test on seven cubic crystals, a fifth to a third of its rise over the first-order value came from that simplification.", "The lowest third of the modes, at 41 cm⁻¹ on average and with 93% of their kinetic energy on Ba, have a Grüneisen parameter of 2.36, and add 10.6 × 10⁻⁶/K to the mean coefficient. For the middle third (78 cm⁻¹, 70% on Ba) those are 1.30 and 5.8, and for the highest (111 cm⁻¹, 62% on As) 1.56 and 6.9. Each parameter may be off by 0.4 or more. The electrons add 0.1 × 10⁻⁶/K to the mean coefficient. Modes with a negative Grüneisen parameter cancel 20% of what the rest adds.", "If the cell were held, the thermal pressure would grow by 1.75 across c and 3.00 along c, in MPa/K. The compliances that turn that into strain, at the volume of 0 K, are S₁₁ + S₁₂ = 20.9, S₁₃ = −5.23 and S₃₃ = 15.6 per TPa.", "Zero-point motion changes the static crystal's volume by +0.35%, and warming to 300 K by a further +1.82%, which makes 37.81 Å³ per atom. That takes the bulk modulus from the static crystal's 27.8 GPa to 25.5. The heat capacity at 300 K is 25.0 J/(K·mol of atoms) at constant volume, and 25.9 at constant pressure. Of each, 0.4 is the electrons'.", "The calculated modes' frequencies follow, in cm⁻¹ at the volume of 0 K, with each one's Grüneisen parameter under an even pressure in brackets. At the zone-boundary point q = (0, 0, 1), which stands for 25.0% of the zone: 2 × 24 (−1.03), 29 (29), 2 × 33 (1.27), 60 (3.16), 2 × 63 (0.75), 74 (2.47), 2 × 78 (0.71), 2 × 83 (2.57), 2 × 95 (1.86), 96 (2.70), 137 (2.25), 144 (3.65). At q = (1/2, 0, 1/2), which stands for 50.0% of the zone: 35 (−5.69), 39 (4.96), 42 (−8.47), 45 (1.77), 49 (2.39), 57 (0.33), 64 (2.39), 72 (0.41), 77 (0.74), 80 (−0.16), 88 (2.13), 89 (1.81), 93 (1.34), 98 (0.31), 109 (1.40), 112 (2.06), 128 (1.31), 132 (1.14). At q = (1/2, 1/2, 0), which stands for 25.0% of the zone: 21 (16), 39 (0.55), 43 (2.92), 45 (6.17), 45 (3.46), 46 (3.73), 70 (0.81), 75 (2.36), 79 (0.87), 83 (1.76), 90 (0.27), 92 (2.16), 93 (1.24), 100 (1.67), 102 (1.27), 110 (1.01), 127 (1.30), 127 (1.39).", "In DFT the crystal has no imaginary mode at the wavevectors that were calculated for these numbers, near the volume that zero-point motion gives it. The electrons are smeared by 0.25 eV, which can hide an instability that comes from states near the Fermi level. The crystal is stable throughout the zone in the learned potential PET-OMAD, on a structure that the potential relaxed and DFT didn't. But in the learned potentials PET-MAD and PET-OMat, which relax the structure in place of DFT, the crystal has imaginary modes of 43i and 21i cm⁻¹ at rest or under a slight strain. None of the distortions that DFT tried, which a separate search in learned potentials chose and which were frozen in with nothing relaxed, lowers its energy by as much as 0.3 meV per atom. If it has a very soft mode after all, so few wavevectors miss what that adds. In a metal the axes are much less sure than their mean. Left out are defects, melting and other changes of phase, and any anharmonicity beyond the modes' shift with strain. The spins are held in their order of 0 K at every temperature, so the change of volume as that order is lost, as in Invar, is left out too, as is their heat capacity. The wavevectors were chosen without spins, as the moments are small. Heat's excitation of an ion's low-lying d or f levels isn't calculated, so where such levels are unequally filled the axes can be far off.", "Its harmonic spectrum, by frozen waves, isn't settled, since shifts of the atoms by about 0.003 Å changed the energy or the moments by more than harmonic forces allow. So its stability isn't known, and the same may have spoilt the numbers here.", "The remaining notes are on the crystal's structure and ground state.", "The magnetic order is undecided, since the lowest states are too close to rank with confidence. DFT often gives a metal weak moments that the real one lacks, so this one's may not be real."]}, "run_times": {"this_property": ["The learned potential PET-OMat, relaxation, and quasi-harmonic phonons in supercells (6-atom unit cell): 41 s on 4 vCPUs (Intel Xeon).", "The learned potential PET-OMAD, relaxation, and quasi-harmonic phonons in supercells (6-atom unit cell): 49 s on 4 vCPUs (Intel Xeon).", "The learned potential PET-MAD, relaxation, and quasi-harmonic phonons in supercells (6-atom unit cell): 52 s on 4 vCPUs (Intel Xeon).", "The learned potential PET-OMat, search for soft phonons and shears in small supercells, with nothing relaxed (6-atom unit cell, 18 irreducible q-points): 24 s on 4 vCPUs (Intel Xeon).", "The learned potential PET-MAD, search for soft phonons and shears in small supercells, with nothing relaxed (6-atom unit cell, 18 irreducible q-points): 29 s on 4 vCPUs (Intel Xeon).", "r²SCAN+rVV10 single point, 15 runs (spin-polarised): from 29 s (6 atoms, 392 k-points) to 3.7 min (12 atoms, 200 k-points) on 4 vCPUs, summing to 18 min.", "r²SCAN+rVV10 single point, 58 runs (spin-polarised): from 20 s (6 atoms, 392 k-points) to 7.3 min (12 atoms, 84 k-points) on 16 vCPUs, summing to 2.5 h.", "r²SCAN+rVV10 single point (24 atoms, 100 k-points, spin-polarised): 3 s on one H100 GPU.", "Together these used 42 vCPU-hours and 3 s of an H100."]}}